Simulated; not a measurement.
{"formula": "Li6O(PO4)Br", "space_group": "F-43m", "property": "orbital make-up of the electronic states", "method": {"name": "r²SCAN, with Löwdin's projections of the states", "program": "our DFT code", "known_error": "In our tests on 61 crystals, our DFT code and VASP agreed within 0.05 eV on a centre and 1 point on a share nine times in ten, but another choice of orbitals often changes a share by 10 to 60% of itself, and typically moves a centre by 0.1 eV, or by 0.3 for an early metal's d and 0.7 for a metal's p."}, "notes": ["Our DFT code projects the states on free atoms' orbitals, made orthogonal by Löwdin's method, and our own script averages over energy, so counts and shares are approximate.", "A shell's centre is the mean energy of the middle 80% of its filled states, over all its element's atoms, and its marks are the means around their 10% and 90% points. Its count includes its share of the bonds, so a formally empty shell has one too.", "What a shell has below the lowest energy that is counted, as in the 2s bands of N, O and F, is left out, so its count can be short.", "Energies are from the valence-band top, and states are counted down to −12 eV. A shell may have gaps between its marks, so its centre is a mean and needn't be a level. Weight in a distant band can pull a mark far out, and the centre too.", "The shares of the highest filled and the lowest empty state are means over any states that are degenerate with them. Those within 0.3 eV can differ, since a flatter band nearby can outweigh that state.", "These states are calculated without spin–orbit coupling, which would split Br 4p.", "The remaining notes are on the crystal's structure and ground state.", "The gap in r²SCAN is typically 20 to 30% too narrow, by our tests."], "caution": "Some of these results are doubtful; see the notes after them.", "values": {"filled_shells": {"P 3p": {"electrons_per_atom": 1.1, "centre_eV": -5.34, "lower_mark_eV": -5.6, "upper_mark_eV": -4.6}, "O 2p": {"electrons_per_atom": 5.2, "centre_eV": -2.42, "lower_mark_eV": -5.7, "upper_mark_eV": -0.1}, "Br 4p": {"electrons_per_atom": 5.7, "centre_eV": -1.31, "lower_mark_eV": -2.8, "upper_mark_eV": -0.2}}, "shares_within_0.3_eV_of_the_valence_band_top_percent": {"O 2p": 81, "Br 4p": 15, "the rest": 5}, "shares_within_0.3_eV_of_the_conduction_band_bottom_percent": {"O 2p": 3, "Br 4p": 1, "the rest": 96}, "shares_of_the_highest_filled_state_percent": {"O 2p": 79, "Br 4p": 17, "the rest": 4}, "shares_of_the_lowest_empty_state_percent": {"O 2p": 1, "the rest": 99}}, "structure": {"cell": {"a": 8.271}, "sites": [["Li", "24f", 0.2329, 0, 0], ["P", "4c", 0.25, 0.25, 0.25], ["O", "4a", 0, 0, 0], ["O", "16e", 0.3579, 0.3579, 0.3579], ["Br", "4d", 0.75, 0.75, 0.75]], "relaxed_in": "r²SCAN", "starting_structure": "a calculated one from the Materials Project"}, "ground_state": {"method": "r²SCAN", "program": "our DFT code", "energy_above_hull_meV_per_atom": 0, "magnetic_order": "none"}, "notes_on_the_results": {"notes": ["The rest of the states lies in shells that aren't named, such as most elements' outer s, or in no orbital, as between the atoms. At the conduction-band bottom it is so large that the named shells are a poor description. Most metals' empty p shells aren't projected on, so their neighbours' counts and shares take in part of that weight."]}, "run_times": {"this_property": ["Our DFT code, r²SCAN single point with density of states (13 atoms, 6×6×6 k-mesh, 12×12×12 k-mesh for the density of states): 6 s on 16 vCPUs (AMD EPYC)."]}}